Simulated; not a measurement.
{"formula": "La2O2(SeO4)", "space_group": "C2/c", "property": "phonon spectrum", "method": {"name": "harmonic phonons by finite displacements in r²SCAN", "program": "The DFT code for the forces and phonopy 4.13 for the interpolation, with our own scripts for the force constants and sums", "known_error": "In our tests of r²SCAN on insulators without moments, the highest optical frequency at Γ, without any longitudinal shift, was typically 1.3% from the measured one (91 crystals) and the entropy at 298 K 1.2% (62), with nine in ten within about 6 and 4%, but one soft polar mode was 30% too low."}, "notes": ["The force constants are from frozen waves at 6 distinct wavevectors, on a superlattice that is at least 8 Å across.", "The LO–TO splitting is from Born charges and ε∞ found by perturbation theory with r²SCAN.", "The optical frequencies at Γ are without the shift of the longitudinal modes.", "On a superlattice under 10 Å across the displacements may be off by 5% or more, since it has few of the long waves on which they rest.", "The sums over the modes are given whether or not the crystal survives to each temperature, and leave out anharmonicity and thermal expansion.", "An instability between the calculated wavevectors could be missed, as could a weak one to a uniform strain.", "The Debye temperature is that of a Debye spectrum with the same mean frequency, and can lie far from the usual one, which rests on the sound waves.", "The dispersion's lines are in the reciprocal axes of the conventional cell, and run from Γ up to the wave that doubles the primitive cell. A point with * is interpolated, which is least sure for the lowest branches, and can make a real mode imaginary. At ζ = 0 the longitudinal modes have their shift for that direction. On a superlattice under 10 Å across, a low mode with * can be off by half or more, as one was in our test of HfVGe.", "Wavevectors q are in the reciprocal axes of the conventional cell.", "The remaining notes are on the crystal's structure and ground state.", "The gap in r²SCAN is typically 20 to 30% too narrow, by our tests."], "values": {"has_imaginary_modes": false, "highest_frequency_cm-1": 916, "optical_frequencies_at_gamma_cm-1": [85, 86, 105, 106, 107, 109, 118, 127, 128, 132, 137, 141, 160, 162, 176, 183, 184, 185, 189, 192, 229, 254, 279, 281, 307, 318, 332, 343, 349, 363, 368, 376, 376, 384, 387, 397, 398, 407, 423, 444, 473, 477, 483, 826, 834, 839, 849, 857, 875, 882, 883], "highest_longitudinal_frequency_at_gamma_cm-1": 915, "frequencies_at_zone_boundary_cm-1": {"q = (1, 0, 0)": [51, 56, 74, 82, 89, 98, 102, 105, 111, 113, 122, 132, 135, 139, 140, 161, 165, 172, 175, 184, 187, 188, 209, 226, 258, 279, 282, 302, 323, 331, 348, 350, 360, 368, 379, 380, 381, 388, 397, 409, 417, 443, 478, 480, 485, 499, 826, 834, 839, 849, 858, 874, 883, 915], "q = (0, 0, 1/2)": [53, 53, 66, 66, 96, 96, 110, 110, 116, 116, 122, 122, 131, 131, 157, 157, 169, 169, 176, 176, 186, 186, 208, 208, 266, 266, 309, 309, 351, 351, 355, 355, 365, 365, 376, 376, 383, 383, 411, 411, 428, 428, 475, 475, 487, 487, 836, 836, 851, 851, 872, 872, 884, 884], "q = (1, 0, 1/2)": [53, 53, 73, 73, 84, 84, 104, 104, 118, 118, 127, 127, 134, 134, 165, 165, 170, 170, 174, 174, 185, 185, 208, 208, 264, 264, 311, 311, 346, 346, 359, 359, 368, 368, 374, 374, 382, 382, 397, 397, 417, 417, 483, 483, 488, 488, 836, 836, 846, 846, 868, 868, 890, 890], "q = (1/2, 1/2, 0)": [79, 80, 100, 102, 105, 105, 110, 113, 119, 121, 128, 130, 130, 134, 144, 148, 151, 176, 177, 185, 202, 206, 208, 211, 264, 265, 274, 274, 301, 315, 327, 330, 334, 354, 376, 390, 411, 412, 423, 429, 445, 450, 463, 473, 504, 507, 831, 837, 840, 857, 859, 873, 877, 897], "q = (1/2, 1/2, 1/2)": [85, 85, 92, 100, 100, 101, 106, 110, 118, 124, 132, 134, 135, 141, 151, 151, 173, 177, 179, 186, 188, 196, 198, 207, 274, 274, 275, 279, 300, 311, 319, 326, 329, 335, 380, 381, 414, 415, 436, 437, 439, 444, 485, 490, 490, 496, 830, 830, 846, 847, 873, 876, 882, 885]}, "dispersion_cm-1": {"(ζ, 0, 0)": {"ζ = 0": [0, 0, 0, 85, 86, 105, 106, 107, 109, 118, 127, 128, 132, 141, 160, 162, 165, 175, 183, 185, 189, 192, 193, 229, 254, 279, 282, 307, 327, 332, 343, 349, 363, 368, 376, 376, 384, 387, 398, 407, 423, 444, 473, 477, 483, 505, 825, 834, 839, 849, 857, 875, 883, 916], "ζ = 1/2*": [30, 34, 58, 80, 85, 97, 103, 105, 107, 124, 130, 132, 134, 139, 150, 158, 164, 175, 178, 183, 186, 191, 205, 228, 256, 278, 282, 304, 325, 332, 345, 350, 362, 370, 375, 377, 384, 385, 397, 408, 427, 437, 476, 480, 482, 503, 825, 834, 839, 849, 857, 875, 882, 915], "ζ = 1": [51, 56, 74, 82, 89, 98, 102, 105, 111, 113, 122, 132, 135, 139, 140, 161, 165, 172, 175, 184, 187, 188, 209, 226, 258, 279, 282, 302, 323, 331, 348, 350, 360, 368, 379, 380, 381, 388, 397, 409, 417, 443, 478, 480, 485, 499, 826, 834, 839, 849, 858, 874, 883, 915]}, "(0, ζ, 0)": {"ζ = 0": [0, 0, 0, 86, 89, 105, 107, 109, 118, 119, 127, 128, 132, 137, 141, 160, 163, 177, 183, 184, 185, 189, 192, 229, 279, 281, 303, 307, 318, 343, 349, 359, 363, 376, 376, 382, 387, 397, 398, 407, 423, 444, 469, 477, 483, 490, 825, 834, 839, 857, 875, 882, 883, 890], "ζ = 1/2*": [71, 94, 100, 103, 104, 105, 107, 110, 118, 124, 126, 129, 131, 139, 141, 142, 156, 173, 180, 185, 203, 205, 205, 212, 263, 266, 272, 276, 300, 318, 325, 329, 334, 354, 376, 391, 412, 413, 421, 429, 445, 451, 465, 471, 502, 509, 831, 837, 840, 857, 859, 873, 877, 896], "ζ = 1": [51, 56, 74, 82, 89, 98, 102, 105, 111, 113, 122, 132, 135, 139, 140, 161, 165, 172, 175, 184, 187, 188, 209, 226, 258, 279, 282, 302, 323, 331, 348, 350, 360, 368, 379, 380, 381, 388, 397, 409, 417, 443, 478, 480, 485, 499, 826, 834, 839, 849, 858, 874, 883, 915]}, "(0, 0, ζ)": {"ζ = 0": [0, 0, 0, 85, 86, 105, 106, 107, 118, 121, 127, 128, 132, 139, 141, 160, 167, 175, 183, 185, 185, 189, 192, 229, 254, 279, 307, 314, 332, 343, 349, 363, 368, 376, 376, 382, 384, 387, 398, 401, 423, 444, 473, 477, 483, 490, 834, 839, 849, 857, 861, 875, 883, 890], "ζ = 1/4*": [26, 34, 52, 76, 91, 95, 106, 113, 120, 122, 126, 128, 130, 132, 145, 159, 172, 176, 177, 178, 185, 187, 195, 223, 258, 274, 307, 312, 339, 347, 351, 363, 369, 370, 371, 378, 385, 385, 399, 414, 420, 439, 473, 476, 484, 489, 835, 838, 849, 853, 866, 875, 882, 888], "ζ = 1/2": [53, 53, 66, 66, 96, 96, 110, 110, 116, 116, 122, 122, 131, 131, 157, 157, 169, 169, 176, 176, 186, 186, 208, 208, 266, 266, 309, 309, 351, 351, 355, 355, 365, 365, 376, 376, 383, 383, 411, 411, 428, 428, 475, 475, 487, 487, 836, 836, 851, 851, 872, 872, 884, 884]}}, "density_of_states": {"bin_width_cm-1": 50, "percent_of_modes": [1, 9, 18, 14, 3, 6, 9, 9, 9, 7, 1, 0, 0, 0, 0, 0, 6, 8, 0]}, "mean_frequency_cm-1": 343, "mean_frequency_by_element_cm-1": {"La": 136, "Se": 340, "O": 412}, "debye_temperature_of_the_mean_frequency_K": 657, "widest_gap_cm-1": 316, "branch_groups": [{"branches": 24, "range_cm-1": [0, 229], "kinetic_energy_percent": {"La": 48, "O": 37, "Se": 14}}, {"branches": 22, "range_cm-1": [253, 509], "kinetic_energy_percent": {"O": 92}}, {"branches": 8, "range_cm-1": [825, 916], "kinetic_energy_percent": {"O": 84, "Se": 16}}], "zero_point_energy_meV_per_atom": 63.7, "vibrational_free_energy_meV_per_atom": {"50 K": 63, "100 K": 61, "200 K": 50, "298 K": 31, "600 K": -65, "1000 K": -248}, "vibrational_entropy_J_per_K_mol_atoms": {"50 K": 1.8, "100 K": 6.4, "200 K": 15.4, "298 K": 22.5, "600 K": 37.5, "1000 K": 49.6}, "isochoric_heat_capacity_J_per_K_mol_atoms": {"50 K": 4.0, "100 K": 9.6, "200 K": 16.1, "298 K": 19.4, "600 K": 23.1, "1000 K": 24.2}, "isochoric_specific_heat_at_298_K_J_per_g_K": 0.386, "mean_on_site_force_constant_N_per_m": {"La": 186, "Se": 950, "O": 215}, "rms_displacement_along_one_axis_at_298_K_Å": {"La": 0.077, "Se": 0.077, "O": 0.102}, "rms_displacement_along_one_axis_at_0_K_Å": {"La": 0.033, "Se": 0.036, "O": 0.061}, "rms_displacement_by_axis_at_298_K_Å": {"La": {"a": 0.082, "b": 0.076, "c": 0.072}, "Se": {"a": 0.08, "b": 0.075, "c": 0.076}, "O": {"a": 0.106, "b": 0.104, "c": 0.096}}}, "structure": {"cell": {"a": 14.557, "b": 4.386, "c": 8.491, "beta": 107.18}, "sites": [["La", "8f", 0.1708, 0.0065, 0.0853], ["Se", "4e", 0, 0.4542, 0.25], ["O", "8f", 0.001, 0.2301, 0.4067], ["O", "8f", 0.0985, 0.3397, 0.7982], ["O", "8f", 0.2463, 0.4811, 0.6232]], "relaxed_in": "r²SCAN", "starting_structure": "a calculated one from the Open Quantum Materials Database"}, "ground_state": {"method": "r²SCAN", "program": "dft", "energy_above_hull_meV_per_atom": 0, "magnetic_order": "none"}, "notes_on_the_results": {"notes": ["The zone's boundary is listed only where a wave doubles the cell. The softest mode there has 89% of its kinetic energy on La, and moves the atoms mostly along b."]}, "run_times": {"this_property": ["r²SCAN single point, 29 runs (18 atoms, 48 k-points): 13 to 25 s each on 4 vCPUs (AMD EPYC), summing to 11 min.", "r²SCAN single point, 96 runs (36 atoms, 24 k-points): 12 to 26 s each on 16 vCPUs (AMD EPYC), summing to 26 min.", "r²SCAN DFPT permittivity and Born charges with their ground state (18 atoms, 36 k-points, further k-points of its own for the field's response): 15 s on 16 vCPUs (AMD EPYC).", "phonopy, phonon spectrum and thermal properties from given force constants (18 atoms): 7 s on 4 vCPUs (AMD EPYC).", "phonopy, phonon density of states from given force constants (18 atoms): 3 s on 4 vCPUs (AMD EPYC).", "phonopy, phonon dispersion from given force constants (18 atoms): 2 s on 4 vCPUs (AMD EPYC).", "Together these used 7.7 vCPU-hours."]}}